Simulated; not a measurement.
{"formula": "Y3GeN2", "space_group": "P6_3/mmc", "property": "orbital make-up of the electronic states", "method": {"name": "r²SCAN, with Löwdin's projections of the states", "program": "our DFT code", "known_error": "In our tests on 61 crystals, our DFT code and VASP agreed within 0.05 eV on a centre and 1 point on a share nine times in ten, but another choice of orbitals often changes a share by 10 to 60% of itself, and typically moves a centre by 0.1 eV, or by 0.3 for an early metal's d and 0.7 for a metal's p."}, "notes": ["Our DFT code projects the states on free atoms' orbitals, made orthogonal by Löwdin's method, and our own script averages over energy, so counts and shares are approximate.", "A shell's centre is the mean energy of the middle 80% of its filled states, over all its element's atoms, and its marks are the means around their 10% and 90% points. Its count includes its share of the bonds, so a formally empty shell has one too.", "What a shell has below the lowest energy that is counted, as in the 2s bands of N, O and F, is left out, so its count can be short.", "Energies are from the Fermi level, and states are counted down to −12 eV, or −17 for Ge 4s. A shell may have gaps between its marks, so its centre is a mean and needn't be a level. Weight in a distant band can pull a mark far out, and the centre too.", "Densities of states are of both spins, and are converged to about 5%, except beside narrow peaks and in dips. Those at the Fermi level are averaged over about 0.1 eV, so beside a steep edge they take in its tail.", "The rest of the states lies in shells that aren't named, such as most elements' outer s, or in no orbital, as between the atoms. Most metals' empty p shells aren't projected on, so their neighbours' counts and shares take in part of that weight.", "The d shell of Y is wide enough to take in part of the neighbours' states, so its weight in the filled states and at the Fermi level can be too high."], "values": {"filled_shells": {"Y 4d": {"electrons_per_atom": 1.7, "centre_eV": -2.98, "lower_mark_eV": -5.5, "upper_mark_eV": -0.5}, "Ge 4s": {"electrons_per_atom": 1.5, "centre_eV": -8.15, "lower_mark_eV": -9.4, "upper_mark_eV": -5.6}, "Ge 4p": {"electrons_per_atom": 2.8, "centre_eV": -2.0, "lower_mark_eV": -4.1, "upper_mark_eV": -0.8}, "N 2p": {"electrons_per_atom": 4.1, "centre_eV": -3.53, "lower_mark_eV": -4.5, "upper_mark_eV": -2.8}}, "states_at_the_fermi_level_per_eV_per_atom": 0.17, "mean_states_per_eV_per_atom_in_ranges_from_the_fermi_level": {"−1.5 to 0 eV": 0.18, "−0.3 to 0 eV": 0.19, "0 to 0.3 eV": 0.18, "0 to 1.5 eV": 0.33}, "shares_at_the_fermi_level_percent": {"Y 4d": 73, "Ge 4p": 21, "N 2p": 2, "Ge 4s": 1, "the rest": 3}, "states_at_the_fermi_level_per_eV_per_atom_of_its_element": {"Y 4d": 0.24, "Ge 4s": 0.01, "Ge 4p": 0.21, "N 2p": 0.012}}, "structure": {"cell": {"a": 3.501, "c": 19.948}, "sites": [["Y", "2a", 0, 0, 0], ["Y", "4f", "1/3", "2/3", 0.1367], ["Ge", "2b", 0, 0, 0.25], ["N", "4f", "1/3", "2/3", 0.5726]], "relaxed_in": "r²SCAN", "starting_structure": "a calculated one from the Open Quantum Materials Database"}, "ground_state": {"method": "r²SCAN", "program": "our DFT code", "energy_above_hull_meV_per_atom": 106, "magnetic_order": "none"}, "notes_on_the_results": {"notes": ["Within 1.5 eV of the Fermi level the density of states, per eV and atom and averaged over about 0.1 eV, is highest (0.68) at the upper end of that range. Within 1.5 eV of the Fermi level it is lowest (0.11) at −1.15 eV."]}, "run_times": {"this_property": ["Our DFT code, r²SCAN single point with density of states (12 atoms, 432 k-points, 1,936-point k-mesh for the density of states): 15 s on 16 vCPUs (AMD EPYC)."]}}